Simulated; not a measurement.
{"formula": "CrVO3", "space_group": "P1", "property": "band gap", "method": {"name": "HSE06, without phonons or spin–orbit coupling", "program": "dft", "known_error": "In our tests on 44 magnetic insulators of 3d metals, HSE06 missed the measured gap, mostly an edge of absorption, by 0.7 eV on average, and was usually too wide."}, "notes": ["Whether the gap is direct is judged in the zone of the magnetic cell, which is twice as large as the crystal's primitive cell and folds its bands.", "Excitations within a partly filled d shell can absorb light far below this gap.", "The remaining notes are on the crystal's structure and ground state.", "r²SCAN+U can choose the wrong magnetic order, or give one to a crystal that really has none."], "structure": {"cell": {"a": 4.99, "b": 5.422, "c": 7.393, "alpha": 83.19, "beta": 89.89, "gamma": 90.02}, "sites": [["Cr", "1a", 0, 0, 0], ["Cr", "1a", 0.0006, 0.0023, 0.5005], ["Cr", "1a", 0.5001, 0.89, 0.6952], ["Cr", "1a", 0.9984, 0.3944, 0.1951], ["V", "1a", 0.0018, 0.3955, 0.6958], ["V", "1a", 0.4982, 0.8985, 0.1982], ["V", "1a", 0.5004, 0.4969, 0.4956], ["V", "1a", 0.5029, 0.4994, 0.9963], ["O", "1a", 0.1538, 0.0416, 0.7508], ["O", "1a", 0.1547, 0.3469, 0.4407], ["O", "1a", 0.1932, 0.6978, 0.0948], ["O", "1a", 0.3027, 0.1999, 0.0943], ["O", "1a", 0.3477, 0.8553, 0.4447], ["O", "1a", 0.345, 0.5435, 0.7464], ["O", "1a", 0.6519, 0.852, 0.9444], ["O", "1a", 0.6569, 0.5458, 0.2529], ["O", "1a", 0.6957, 0.1925, 0.5983], ["O", "1a", 0.8056, 0.6983, 0.5997], ["O", "1a", 0.8453, 0.3508, 0.9465], ["O", "1a", 0.8523, 0.0474, 0.2507]], "relaxed_in": "r²SCAN+U (U = 1 eV on Cr and 1 eV on V)", "starting_structure": "a calculated one from the Materials Project"}, "values": {"band_gap_eV": 2.58, "gap_type": "direct", "least_direct_gap_eV": 2.58, "sizes_of_the_largest_moments_within_atomic_spheres_μB": {"Cr": 2.44, "V": 1.51}}, "ground_state": {"method": "r²SCAN+U", "program": "dft", "energy_above_hull_meV_per_atom": 6, "band_gap_eV": 1.13, "magnetic_order": "antiferromagnetic"}, "run_times": {"this_property": ["HSE06 single point with band energies (40 atoms, 24 k-points, bands at 5 k-points, spin-polarised): 2.7 min on 32 vCPUs (AMD EPYC)."]}}